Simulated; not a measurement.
{"formula": "WOCl4", "space_group": "I4", "property": "phonon spectrum", "method": {"name": "harmonic phonons by finite displacements in r²SCAN+rVV10", "program": "The DFT code for the forces and phonopy 4.13 for the interpolation, with our own scripts for the force constants and sums", "known_error": "In our tests of r²SCAN on insulators without moments, the highest optical frequency at Γ, without any longitudinal shift, was typically 1.3% from the measured one (91 crystals) and the entropy at 298 K 1.2% (62), with nine in ten within about 6 and 4%, but one soft polar mode was 30% too low."}, "notes": ["The force constants are from frozen waves at 4 distinct wavevectors, on a superlattice that is at least 7 Å across.", "The LO–TO splitting is from Born charges and ε∞ found by perturbation theory with r²SCAN.", "The optical frequencies at Γ are without the shift of the longitudinal modes.", "The sums over the modes are given whether or not the crystal survives to each temperature, and leave out anharmonicity and thermal expansion.", "An instability between the calculated wavevectors could be missed, as could a weak one to a uniform strain.", "The Debye temperature is that of a Debye spectrum with the same mean frequency, and can lie far from the usual one, which rests on the sound waves.", "The dispersion's lines are in the reciprocal axes of the conventional cell, and run from Γ up to the wave that doubles the primitive cell. A point with * is interpolated, which is least sure for the lowest branches, and can make a real mode imaginary. At ζ = 0 the longitudinal modes have their shift for that direction. On a superlattice under 10 Å across, a low mode with * can be off by half or more, as one was in our test of HfVGe. Here the interpolation may well make the lowest modes too soft.", "Wavevectors q are in the reciprocal axes of the conventional cell. After ≡ comes the shortest equivalent one.", "The values leave out spin–orbit coupling.", "The remaining notes are on the crystal's structure and ground state.", "The gap of a halide in r²SCAN+rVV10 is typically 25 to 35% too narrow, by our tests."], "caution": "Some of these results are doubtful; see the notes after them.", "structure": {"cell": {"a": 8.429, "c": 3.901}, "sites": [["W", "2a", 0, 0, 0], ["O", "2a", 0, 0, 0.4438], ["Cl", "8c", 0.0705, 0.7396, 0.9256]], "relaxed_in": "r²SCAN+rVV10", "starting_structure": "a measured one from the Crystallography Open Database"}, "values": {"has_imaginary_modes": false, "highest_frequency_cm-1": 1006, "optical_frequencies_at_gamma_cm-1": [85, 113, 131, 131, 145, 145, 165, 220, 327, 334, 334, 364, 364, 398, 820], "highest_longitudinal_frequency_at_gamma_cm-1": 919, "frequencies_at_zone_boundary_cm-1": {"q = (1/2, 1/2, 0)": [25, 30, 47, 74, 110, 127, 134, 143, 158, 168, 216, 326, 334, 349, 359, 397, 400, 820], "q = (0, 0, 1) ≡ (1, 0, 0)": [42, 52, 52, 63, 107, 130, 130, 155, 155, 170, 210, 341, 345, 345, 380, 380, 394, 820], "q = (1/2, 0, 1/2)": [58, 59, 73, 75, 77, 110, 129, 160, 162, 210, 216, 326, 338, 339, 353, 356, 392, 1003]}, "dispersion_cm-1": {"(ζ, 0, 0)": {"ζ = 0": [0, 0, 0, 85, 113, 131, 132, 145, 151, 165, 220, 327, 334, 349, 364, 398, 400, 820], "ζ = 1/4": [16, 18, 21, 82, 112, 132, 132, 146, 152, 166, 219, 327, 337, 349, 366, 397, 398, 820], "ζ = 1/2*": [20, 30, 47, 75, 110, 131, 132, 148, 153, 168, 215, 328, 341, 349, 369, 388, 398, 820], "ζ = 3/4*": [39, 42, 53, 67, 108, 131, 131, 153, 154, 170, 212, 336, 344, 347, 376, 382, 397, 820], "ζ = 1": [42, 52, 52, 63, 107, 130, 130, 155, 155, 170, 210, 341, 345, 345, 380, 380, 394, 820]}, "(ζ, ζ, 0)": {"ζ = 0": [0, 0, 0, 85, 113, 131, 132, 145, 151, 165, 220, 327, 334, 349, 364, 398, 400, 820], "ζ = 1/8*": [5, 13, 18, 84, 113, 132, 132, 145, 152, 166, 220, 326, 334, 349, 363, 398, 400, 820], "ζ = 1/4*": [14, 22, 33, 80, 112, 130, 133, 145, 154, 166, 218, 326, 334, 349, 362, 397, 400, 820], "ζ = 3/8*": [22, 28, 44, 76, 111, 128, 134, 144, 156, 167, 216, 326, 334, 349, 360, 397, 400, 820], "ζ = 1/2": [25, 30, 47, 74, 110, 127, 134, 143, 158, 168, 216, 326, 334, 349, 359, 397, 400, 820]}, "(0, 0, ζ)": {"ζ = 0": [0, 0, 0, 85, 113, 131, 131, 145, 145, 175, 220, 327, 334, 334, 364, 364, 398, 919], "ζ = 1/4*": [37, 45, 83, 101, 101, 103, 112, 156, 157, 193, 219, 327, 334, 336, 358, 358, 396, 968], "ζ = 1/2*": [53, 59, 77, 79, 82, 110, 128, 160, 164, 212, 216, 328, 338, 339, 353, 356, 393, 1005], "ζ = 3/4*": [48, 49, 67, 108, 108, 110, 111, 157, 161, 179, 212, 335, 341, 342, 369, 371, 389, 919], "ζ = 1": [42, 52, 52, 63, 107, 130, 130, 155, 155, 170, 210, 341, 345, 345, 380, 380, 394, 820]}}, "density_of_states": {"bin_width_cm-1": 100, "percent_of_modes": [24, 30, 7, 33, 0, 0, 0, 0, 2, 3, 1]}, "mean_frequency_cm-1": 241, "mean_frequency_by_element_cm-1": {"W": 165, "O": 501, "Cl": 195}, "debye_temperature_of_the_mean_frequency_K": 463, "widest_gap_cm-1": 420, "branch_groups": [{"branches": 7, "range_cm-1": [0, 134], "kinetic_energy_percent": {"Cl": 76, "W": 21}}, {"branches": 4, "range_cm-1": [143, 220], "kinetic_energy_percent": {"Cl": 75, "W": 23}}, {"branches": 6, "range_cm-1": [324, 400], "kinetic_energy_percent": {"Cl": 61, "O": 30}}, {"branches": 1, "range_cm-1": [820, 1006], "kinetic_energy_percent": {"O": 94}}], "zero_point_energy_meV_per_atom": 44.9, "vibrational_free_energy_meV_per_atom": {"50 K": 44, "100 K": 40, "200 K": 21, "298 K": -7, "600 K": -132, "1000 K": -356}, "vibrational_entropy_J_per_K_mol_atoms": {"50 K": 4.8, "100 K": 11.8, "200 K": 23.1, "298 K": 31.3, "600 K": 47.3, "1000 K": 59.7}, "isochoric_heat_capacity_J_per_K_mol_atoms": {"50 K": 7.2, "100 K": 13.2, "200 K": 19.3, "298 K": 21.6, "600 K": 23.9, "1000 K": 24.5}, "isochoric_specific_heat_at_298_K_J_per_g_K": 0.38, "mean_on_site_force_constant_N_per_m": {"W": 554, "O": 320, "Cl": 110}, "rms_displacement_along_one_axis_at_298_K_Å": null, "rms_displacement_along_one_axis_at_0_K_Å": null, "rms_displacement_by_axis_at_298_K_Å": null}, "measured": ["Measured: heat capacity 146 J/(mol K) (298 K).", "Measured: heat capacity 24.3 J/(K·mol of atoms) (298 K).", "Measured: standard entropy 172.8 J/(mol K) (298.15 K).", "Measured: standard entropy 173 J/(mol K) (298 K)."], "ground_state": {"method": "r²SCAN+rVV10", "program": "dft", "energy_above_hull_meV_per_atom": 0, "magnetic_order": "none"}, "notes_on_the_results": {"notes": ["No mode is imaginary at the wavevectors that were calculated. Between them the interpolation dips to 7i cm⁻¹ in a few modes, which is probably its own error. Calculated directly at q = (1/4, 0, 0), where it gave 7i, the lowest mode is 16 cm⁻¹.", "The zone's boundary is listed only where a wave doubles the cell. The softest mode there has 57% of its kinetic energy on W and 37% on Cl, and moves the atoms mostly perpendicular to c.", "The displacements are unsettled and may be far off, and the sums at 50 to 200 K are less sure than the rest, since they rest on the longest waves, which the interpolation makes too soft.", "The remaining notes are on the crystal's structure and ground state.", "Learned potentials relaxed some other structures of this formula and put them higher, and DFT didn't calculate them, so one may still be lower."]}, "run_times": {"this_property": ["r²SCAN+rVV10 single point, 12 runs (6 atoms): from 9 s (192 k-points) to 27 s (224 k-points) on 4 vCPUs (AMD EPYC), summing to 3.3 min.", "r²SCAN+rVV10 single point, 42 runs: from 5 s (12 atoms, 96 k-points) to 42 s (48 atoms, 28 k-points) on 16 vCPUs (AMD EPYC), summing to 10 min.", "r²SCAN DFPT permittivity and Born charges with their ground state (6 atoms, 160 k-points, further k-points of its own for the field's response): 6 s on 16 vCPUs (AMD EPYC).", "phonopy, phonon spectrum and thermal properties from given force constants (6 atoms): 3 s on 4 vCPUs (AMD EPYC).", "phonopy, phonon density of states from given force constants (6 atoms): 2 s on 4 vCPUs (AMD EPYC).", "phonopy, phonon dispersion from given force constants (6 atoms): 2 s on 4 vCPUs (AMD EPYC).", "Together these used 3.0 vCPU-hours."]}}